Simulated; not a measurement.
{"title": "AsHC(CH₃)₃* → AsH* + H* + CH₂C(CH₃)₂(g), at the two atoms of one dimer (Ge–AsHC(CH₃)₃ and Ge–H) on Ge(001)-2×1", "sort": "β-hydride elimination", "process": "epitaxy on Ge from the vapour, or its doping, pretreatment or contamination", "equation": "AsHC(CH₃)₃* → AsH* + H* + CH₂C(CH₃)₂(g)", "surface": "Ge(001)-2×1: rows of dimers, eight to a cell. It is clean but for the reacting site. The site is the two atoms of one dimer (Ge and Ge), of which the first bears AsHC(CH₃)₃ and the second H. In the equation, * marks a group on the surface.", "series": [{"series": "β-hydride elimination, as the crystal changes (reaction: AsHC(CH₃)₃* → AsH* + H* + CH₂C(CH₃)₂(g); face: (001)-2×1; cover of the other sites: none; site: the two atoms of one dimer; other atom's group: H)", "what_changes": "the crystal", "here": "Ge, at the two atoms of one dimer (Ge–AsHC(CH₃)₃ and Ge–H)"}, {"series": "β-hydride elimination, as the reaction changes (crystal: Ge; face: (001)-2×1; cover of the other sites: none; site: the two atoms of one dimer; other atom's group: H)", "what_changes": "the reaction", "here": "AsHC(CH₃)₃* → AsH* + H* + CH₂C(CH₃)₂(g), at the two atoms of one dimer (Ge–AsHC(CH₃)₃ and Ge–H)"}], "method": {"slab": "The slab has 7 atomic layers, and was built at the bulk's r²SCAN+rVV10 lattice constants. Its lowest two layers are held, as is the underside's ending of H. The top's reconstruction and cover were chosen, and weren't tested against others. For this record DFT relaxed all but the 64 held atoms of the slab's 160 (Ge₁₁₂AsC₄H₄₃), in a periodic cell of 16.00 by 16.00 Å at 90° (2.56 nm²) that is 27.5 Å high.", "dft": "Plane-wave PAW DFT in our DFT code, with a cutoff of 510 eV (around which the plane waves fade out), the single k-point (0.25, 0.25), Gaussian smearing of 0.02 eV and a dipole correction. Each gas is one molecule in a box, at the same cutoff. Structures were converged on r²SCAN+rVV10's own forces, to 0.03 eV/Å unless a doubt says otherwise, by our optimiser, in which a learned potential only chooses the next point. Each energy is then a single point with a search for lower electronic states, magnetic ones included. The values in HSE06-D3(BJ), rev-vdW-DF2 and RPBE are such single points on r²SCAN+rVV10's structures, and not those methods' own minima or saddles. RPBE has no dispersion term, so can put a state that dispersion binds, as it does a large adsorbed molecule, far too high.", "search": "Paths were searched with the potential PET-MAD (PET-MAD-S 1.6, learned from r²SCAN without spin), with D3(BJ) added. From 9 choices of reacting atoms it relaxed 133 poses with the bonds half made, tried to climb from 21 of them to saddles, and drove the bonds from 10 other starts, and found 4 paths, repeats included. The choices were of these sorts: the group's β H atom goes to a surface Ge atom that is two bonds from its site; the group's β H atom goes to a surface Ge atom that is three or more bonds from its site. 3 of the lowest paths were then tried in DFT. The record gives one that runs downhill from the gas if there is one, and otherwise the lowest, preferring those without side reactions. Each saddle has a negative curvature in DFT, and was followed down on both sides. A lower path, or another reaction altogether, may exist.", "zero_point_terms": "They are harmonic, from the vibrations of 20 atoms at and around the reacting bonds, with all the others held. Each is for r²SCAN+rVV10's own states, and needn't suit a method whose value is between others. ", "warnings": "The optimiser's points go through the program's interface for dynamics, which can warn of a trajectory's energy whenever the search jumps to an unrelated structure. A real change of electronic state at a given structure shows against its single point, and is then listed as a doubt."}, "known_errors": ["Too few measurements were found to check this sort of step. Against 2 barriers to ethylene's leaving from ethyl groups on Si(001), with and without Ge, with zero-point terms added and the lowest of our mechanisms for each, r²SCAN+rVV10 was off by 0.06 eV on average (3% of their mean size), and too high in 1. On the same structures the error was 0.17 eV (9%) in HSE06-D3(BJ), 0.16 eV (8%) in rev-vdW-DF2, 0.59 eV (31%) in RPBE. Both references rest on desorption peaks with an assumed prefactor, and are uncertain by about 15%.", "In 94 random steps of this kind, a second search with two to four times the tries found a path more than 0.1 eV lower, or one with no barrier, in 6, where barriers averaged 1.0 eV. Six slower ones hadn't ended, and neither search can find a mechanism that wasn't among its routes.", "On our structures, mostly of non-metals, VASP's single points repeated 133 of r²SCAN+rVV10's barriers to 0.008 eV on average (1% of their mean size), and 159 reaction energies to 0.012 eV (1%). A finer k-mesh moved such values by under 0.01 eV on average (under 1%), and by 0.17 eV at most.", "Energies are electronic ones, extrapolated to no smearing, with no zero-point, thermal or entropy terms and no spin–orbit coupling. They hold for this slab and coverage, and the slab's size wasn't varied for this case."], "doubts": ["Some of these results are doubtful; see the notes after them."], "reacting_bonds": {"site_and_mechanism": "the group's β H atom goes to a surface Ge atom that is two bonds from its site", "bonds_to_form": ["H151–Ge15"], "bonds_to_break": ["C148–H151", "As146–C147"], "bonds_free_to_break_or_stay": ["As146–C148"]}, "outcome": "One saddle was found on the path.", "values": [{"quantity": "barrier"}, {"quantity": "reverse barrier"}, {"quantity": "reaction energy", "definition": "The energy of the products apart less that of the surface before the step. It's negative where the step releases energy. The surface after was relaxed from this path's end, and may not be in its lowest form.", "eV": {"r²SCAN+rVV10": 1.34, "HSE06-D3(BJ)": 1.52, "rev-vdW-DF2": 1.18, "RPBE": 0.52}, "agreement": "The slab's 3 methods with dispersion agree on the sign, and span 0.34 eV, or 25% of r²SCAN+rVV10's value. RPBE, without dispersion, has the same sign as r²SCAN+rVV10.", "zero_point_term_to_add_eV": {"r²SCAN+rVV10": -0.19}}, {"quantity": "reaction energy to the lowest product found", "definition": "The same equation's energy, to the lowest product of a separate search over sites and conformers, which a learned potential proposed and DFT relaxed. No path to that product was calculated. This case's series take this value. Its route or site, before it relaxed: with the group's As atom bridging two atoms of the surface. In it Ge7 is bonded to Ge23, Ge8, Ge19 and As146; Ge8 is bonded to H158, Ge24, Ge20 and Ge7; Ge11 is bonded to Ge23, Ge12, Ge27 and As146; As146 is bonded to H160, Ge11 and Ge7; H158 is bonded to Ge8.", "eV": {"r²SCAN+rVV10": 1.01, "HSE06-D3(BJ)": 1.18, "rev-vdW-DF2": 1.0, "RPBE": 0.24}, "agreement": "The slab's 3 methods with dispersion agree on the sign, and span 0.18 eV, or 18% of r²SCAN+rVV10's value. RPBE, without dispersion, has the same sign as r²SCAN+rVV10."}, {"quantity": "reaction energy before anything leaves", "definition": "The energy of the path's end less that of the surface before the step.", "eV": {"r²SCAN+rVV10": 0.92, "HSE06-D3(BJ)": 1.03, "rev-vdW-DF2": 0.81, "RPBE": 0.62}, "agreement": "The slab's 3 methods with dispersion agree on the sign, and span 0.22 eV, or 24% of r²SCAN+rVV10's value. RPBE, without dispersion, has the same sign as r²SCAN+rVV10.", "zero_point_term_to_add_eV": {"r²SCAN+rVV10": -0.15}}, {"quantity": "desorption energy of what leaves", "definition": "The energy of the products apart less that of the path's end. It includes the surface's relaxation afterwards, and no barrier to it was searched for.", "eV": {"r²SCAN+rVV10": 0.42, "HSE06-D3(BJ)": 0.48, "rev-vdW-DF2": 0.37, "RPBE": -0.11}, "agreement": "The slab's 3 methods with dispersion agree on the sign, and span 0.11 eV, or 26% of r²SCAN+rVV10's value. RPBE, without dispersion, has the opposite sign to r²SCAN+rVV10.", "zero_point_term_to_add_eV": {"r²SCAN+rVV10": -0.03}}], "notes": ["As146–C147 parted between intermediate 1 and the path's end, along a rough scan that rose by 0.06 eV at most and stayed below the highest saddle.", "Where two minima follow each other on the path, the saddle between them wasn't located. They can differ in conformation or in bonding."], "states": {"about": "All of these are r²SCAN+rVV10's, unless a key names another method. An atom's number is its place in the cell, and a bonded neighbour is any atom within about 1.3 times the sum of the covalent radii, which at a saddle can be a mere contact. Energies count from the surface before the step, with any arriving gas far away. An imaginary wavenumber is from DFT's curvature along a direction that the optimiser's model gave, so its size is a lower limit. Stiff vibrations are the harmonic ones above 1300 cm⁻¹, of the atoms around the reacting bonds alone. Bader's charges are left out where their basins were doubtful, and on a slab with covalent bonds between like atoms, where their signs can mislead. Löwdin's are on another scale, and are too positive by the electrons that their orbitals miss, as their mean shows. A slab's gap and edges are those of the whole thin slab at its k-points, surface states and underside included, so they aren't the material's own. Those points omit Γ, so they can overstate even the slab's gap, and serve only to compare states. Where a molecule has no bound empty level, its LUMO is a state of its box. The dipole is the whole cell's, and is positive where its positive end is on top.", "in_order": [{"state": "the surface before the step", "is": "a minimum", "energy_eV": 0.0, "lengths_Å": {"H151–Ge15": 6.53, "C148–H151": 1.09, "As146–C147": 2.02, "As146–C148": 2.83}, "bonded_neighbours_Å": {"Ge15": "Ge31 2.44, Ge27 2.44, Ge16 2.51", "As146": "H160 1.52, C147 2.02, Ge11 2.43", "C147": "C156 1.52, C152 1.52, C148 1.53, As146 2.02", "C148": "H151 1.09, H150 1.09, H149 1.10, C147 1.53", "H151": "C148 1.09"}, "loewdin_charges_e": {"Ge15": 0.2, "As146": 0.17, "C147": -0.02, "C148": -0.46, "H151": 0.2, "mean of all atoms": 0.03}, "gap_eV": {"r²SCAN+rVV10": 0.74, "HSE06-D3(BJ)": 1.1}, "band_edges_from_the_vacuum_eV": {"r²SCAN+rVV10": {"highest_filled": -5.01, "lowest_empty": -4.26}, "HSE06-D3(BJ)": {"highest_filled": -5.12, "lowest_empty": -4.02}}, "dipole_e_Å": 0.09}, {"state": "the path's start", "is": "a minimum", "energy_eV": 0.06, "lengths_Å": {"H151–Ge15": 3.47, "C148–H151": 1.09, "As146–C147": 2.02, "As146–C148": 2.95}}, {"state": "the saddle", "is": "a saddle", "energy_eV": 2.32, "lengths_Å": {"H151–Ge15": 1.6, "C148–H151": 1.94, "As146–C147": 2.22, "As146–C148": 3.03}, "angles_deg": {"C148–H151–Ge15": 173}, "imaginary_wavenumber_per_cm": 406, "bonded_neighbours_Å": {"Ge15": "H151 1.60, Ge27 2.42, Ge31 2.49, Ge16 2.59", "As146": "H160 1.52, C147 2.22, Ge11 2.43", "C147": "C148 1.41, C156 1.52, C152 1.53, As146 2.22", "C148": "H150 1.08, H149 1.08, C147 1.41", "H151": "Ge15 1.60"}, "loewdin_charges_e": {"Ge15": 0.07, "As146": 0.21, "C147": 0.02, "C148": -0.21, "H151": -0.04, "mean of all atoms": 0.03}, "gap_eV": {"r²SCAN+rVV10": 0.32, "HSE06-D3(BJ)": 0.57}, "dipole_e_Å": 0.6}, {"state": "intermediate 1", "is": "a minimum", "energy_eV": 1.2, "lengths_Å": {"H151–Ge15": 1.55, "C148–H151": 3.05, "As146–C147": 2.28, "As146–C148": 2.14}}, {"state": "the path's end", "is": "a minimum", "energy_eV": 0.92, "lengths_Å": {"H151–Ge15": 1.55, "C148–H151": 5.35, "As146–C147": 3.3, "As146–C148": 2.99}, "bonded_neighbours_Å": {"Ge15": "H151 1.55, Ge27 2.47, Ge31 2.48, Ge16 2.58", "As146": "H160 1.53, Ge11 2.51, Ge7 2.65, Ge23 2.70", "C147": "C148 1.34, C156 1.49, C152 1.50", "C148": "H150 1.08, H149 1.08, C147 1.34", "H151": "Ge15 1.55"}, "loewdin_charges_e": {"Ge15": 0.07, "As146": 0.2, "C147": 0.13, "C148": -0.35, "H151": -0.03, "mean of all atoms": 0.03}, "gap_eV": {"r²SCAN+rVV10": 0.7, "HSE06-D3(BJ)": 1.05}, "dipole_e_Å": 0.2, "other_bonds_since_the_reactants": "Ge7–As146 and Ge23–As146 formed"}, {"state": "the surface after the step", "is": "a minimum", "lengths_Å": {"H151–Ge15": 1.55}, "stiff_vibrations_per_cm": [2024, 2092], "bonded_neighbours_Å": {"Ge15": "H151 1.55, Ge27 2.47, Ge31 2.48, Ge16 2.58", "As146": "H160 1.53, Ge11 2.53, Ge7 2.59, Ge23 2.65", "H151": "Ge15 1.55"}, "loewdin_charges_e": {"Ge15": 0.08, "As146": 0.16, "H151": -0.03, "mean of all atoms": 0.03}, "gap_eV": {"r²SCAN+rVV10": 0.7, "HSE06-D3(BJ)": 1.04}, "band_edges_from_the_vacuum_eV": {"r²SCAN+rVV10": {"highest_filled": -5.09, "lowest_empty": -4.4}, "HSE06-D3(BJ)": {"highest_filled": -5.2, "lowest_empty": -4.15}}, "dipole_e_Å": -0.12, "other_bonds_since_the_reactants": "Ge7–As146 and Ge23–As146 formed"}, {"state": "the leaving gas", "is": "a molecule of C₄H₈", "bonded_neighbours_Å": {"C147": "C148 1.33, C156 1.50, C152 1.50", "C148": "H150 1.08, H149 1.08, C147 1.33"}, "loewdin_charges_e": {"C147": 0.1, "C148": -0.36, "mean of all atoms": 0.04}, "homo_lumo_gap_eV": {"r²SCAN+rVV10": 5.79, "HSE06-D3(BJ)": 6.17}}]}, "structures": {"about": "Positions in Å of the reacting groups and the atoms that hold them, with the vacuum along +z. The slab is periodic in its plane, so two bonded atoms may be printed a cell apart. The minima and saddles are r²SCAN+rVV10's.", "the path's start": "Ge7 9.04 3.97 14.94; Ge11 8.79 8.00 15.35; Ge15 9.04 12.06 14.93; Ge16 11.42 11.99 15.74; Ge23 8.12 6.03 14.03; Ge27 8.10 9.98 14.05; Ge31 8.08 14.15 14.14; As146 7.83 7.48 17.53; C147 7.37 9.29 18.31; C148 6.29 10.00 17.51; H149 5.35 9.44 17.51; H150 6.08 10.98 17.95; H151 6.58 10.17 16.47; C152 6.87 9.01 19.73; H153 6.60 9.95 20.21; H154 5.99 8.37 19.72; H155 7.64 8.52 20.33; C156 8.65 10.11 18.35; H157 8.46 11.07 18.85; H158 9.45 9.60 18.90; H159 9.02 10.33 17.35; H160 6.45 7.22 16.93", "the saddle": "Ge7 9.03 3.97 14.96; Ge11 8.84 8.15 15.18; Ge15 8.86 11.94 15.24; Ge16 11.39 11.94 15.79; Ge23 8.08 6.04 14.07; Ge27 8.17 10.09 13.85; Ge31 8.09 14.06 14.19; As146 7.28 7.92 17.03; C147 6.77 9.47 18.53; C148 7.02 10.76 18.03; H149 6.25 11.29 17.48; H150 7.82 11.36 18.44; H151 8.08 11.47 16.57; C152 5.29 9.13 18.67; H153 4.89 9.66 19.54; H154 4.72 9.44 17.80; H155 5.14 8.06 18.83; C156 7.62 9.06 19.72; H157 7.33 9.65 20.59; H158 7.47 8.00 19.97; H159 8.68 9.22 19.53; H160 6.14 8.29 16.09", "the path's end": "Ge7 8.99 4.03 15.04; Ge11 8.87 7.98 15.07; Ge15 8.85 12.05 15.42; Ge16 11.40 11.98 15.83; Ge23 8.14 6.01 13.74; Ge27 8.07 10.12 14.10; Ge31 8.13 14.07 14.16; As146 8.02 6.06 16.44; C147 5.84 6.70 18.84; C148 7.04 7.26 19.00; H149 7.25 8.26 18.64; H150 7.83 6.76 19.56; H151 8.09 12.00 16.76; C152 4.73 7.39 18.12; H153 3.88 7.56 18.80; H154 5.04 8.35 17.71; H155 4.34 6.75 17.32; C156 5.53 5.32 19.35; H157 4.68 5.35 20.03; H158 5.23 4.67 18.52; H159 6.38 4.88 19.86; H160 6.53 6.11 16.09"}, "notes_on_the_results": {"doubts": ["Another proposed path, which might be lower, came to nothing in DFT. What was to leave only moved into another bond."]}, "run_times": ["relaxations with the learned potential PET-MAD and D3(BJ) (160 atoms): 83 s on 8 vCPUs (AMD EPYC).", "r²SCAN+rVV10 relaxation in our DFT code, with the learned potential PET-MAD choosing the steps, 13 runs (148 to 162 atoms): 136 to 1,064 s each on 16 vCPUs (AMD EPYC, Intel Xeon).", "r²SCAN+rVV10 single point in our DFT code, with a search for lower electronic states, 15 runs (148 to 160 atoms): 272 to 1,531 s each on 16 vCPUs (AMD EPYC, Intel Xeon, Intel Xeon 6975P-C).", "search for the step's paths with the learned potential PET-MAD and D3(BJ) (160 atoms): 3,319 s on 16 vCPUs (Intel Xeon).", "r²SCAN+rVV10 search for saddles and their ends in our DFT code, with the learned potential PET-MAD choosing the steps (160 atoms): 13,901 s on 16 vCPUs (Intel Xeon).", "search for the lowest product with the learned potential PET-MAD and D3(BJ), 2 runs (160 atoms): 461 to 678 s each on 16 vCPUs (AMD EPYC).", "r²SCAN+rVV10 relaxation of a molecule in our DFT code, with the learned potential PET-MAD choosing the steps (12 atoms): 110 s on 8 vCPUs (Intel Xeon).", "r²SCAN+rVV10 single point of a molecule in our DFT code, with a search for lower electronic states (12 atoms): 145 s on 8 vCPUs (Intel Xeon).", "rev-vdW-DF2 single point in our DFT code, with a search for lower electronic states, 2 runs (148 to 160 atoms): 350 to 524 s each on 16 vCPUs (Intel Xeon, Intel Xeon 6975P-C).", "RPBE single point in our DFT code, with a search for lower electronic states, 2 runs (148 to 160 atoms): 342 to 505 s each on 16 vCPUs (Intel Xeon).", "HSE06-D3(BJ) single point in our DFT code, with a search for lower electronic states, 2 runs (148 to 160 atoms): 41 to 47 s each on one H100.", "rev-vdW-DF2 single point of a molecule in our DFT code, with a search for lower electronic states (12 atoms): 17 s on 8 vCPUs (AMD EPYC 9755).", "RPBE single point of a molecule in our DFT code, with a search for lower electronic states (12 atoms): 9 s on 8 vCPUs (AMD EPYC 9755).", "HSE06-D3(BJ) single point of a molecule in our DFT code, with a search for lower electronic states (12 atoms): 24 s on 8 vCPUs (AMD EPYC 9755).", "rev-vdW-DF2 single points on 3 structures in our DFT code, with a search for lower electronic states (160 atoms): 1,148 s on 16 vCPUs (AMD EPYC).", "RPBE single points on 3 structures in our DFT code, with a search for lower electronic states (160 atoms): 1,207 s on 16 vCPUs (Intel Xeon).", "HSE06-D3(BJ) single points on 3 structures in our DFT code, with a search for lower electronic states (160 atoms): 139 s on one H100.", "r²SCAN+rVV10 force constants by finite differences in our DFT code, 4 runs (148 to 160 atoms): 1,662 to 7,034 s each on 16 vCPUs (AMD EPYC, Intel Xeon).", "r²SCAN+rVV10 force constants by finite differences in our DFT code (12 atoms): 300 s on 8 vCPUs (AMD EPYC 9755)."]}